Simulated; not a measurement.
{"material": "amorphous Al₇₂Si₂₈ oxynitride with 40% N", "nominal_atomic_percent": {"Al": 30.42, "N": 23.1, "O": 34.65, "Si": 11.83}, "how_its_cells_were_made": "The learned potential PET-MAD-S 1.6 cooled 6 melts of about 101 atoms (starting temperature 3500 to 4300 K) at 76 to 94 K/ps, with its pressure corrected to DFT's, to 45% of their starting temperature, and then to 300 K in a few ps. VASP, in r²SCAN+rVV10 without spin, then relaxed each glass's atoms and volume at 0 K. Springs kept the hot anions from pairing. So fast a quench leaves more disorder than a real glass has, and the composition may really crystallise or unmix.", "cell": "Number 2 of 6. One cell's values scatter about the glass's.", "atoms_in_the_cell": {"Al": 31, "N": 23, "O": 36, "Si": 12}, "structure": {"method": "A learned potential's quench, last relaxed in r²SCAN+rVV10 by our DFT code.", "cubic_cell_side_angstrom": 10.379, "positions_angstrom": {"Al": [[0.42, 6.1, 9.47], [2.2, 7.02, 7.11], [7.61, 3.66, 3.39], [2.24, 0.61, 8.78], [4.14, 1.76, 10.07], [0.16, 0.5, 7.16], [7.48, 0.97, 4.0], [2.91, 1.26, 4.31], [10.09, 6.07, 3.06], [10.31, 1.18, 10.37], [4.77, 3.52, 4.88], [9.42, 6.83, 7.48], [6.59, 3.31, 0.12], [9.05, 3.56, 8.07], [8.91, 8.63, 2.65], [3.63, 4.39, 7.65], [0.68, 8.74, 9.64], [7.98, 6.77, 4.69], [1.56, 2.56, 6.21], [10.15, 1.32, 3.41], [8.16, 7.79, 10.27], [2.15, 2.18, 1.65], [6.02, 9.11, 3.82], [9.67, 3.48, 1.09], [2.32, 4.69, 4.85], [8.4, 9.31, 6.25], [1.6, 8.16, 2.1], [5.2, 9.17, 9.19], [7.17, 0.1, 1.06], [5.65, 6.42, 9.24], [9.41, 3.38, 5.48]], "N": [[0.25, 1.94, 1.71], [10.14, 9.61, 5.95], [5.45, 2.17, 0.86], [6.93, 10.01, 5.24], [2.48, 6.66, 1.22], [9.64, 7.59, 9.23], [7.82, 3.84, 1.49], [5.98, 2.67, 3.73], [1.82, 7.3, 8.91], [3.49, 1.36, 2.57], [8.16, 4.21, 6.51], [2.28, 2.06, 10.1], [8.74, 2.37, 4.09], [6.26, 0.25, 2.64], [4.65, 7.87, 3.98], [0.46, 0.06, 8.97], [5.32, 4.01, 6.66], [7.84, 0.09, 7.62], [1.78, 8.5, 3.99], [10.09, 2.99, 9.62], [6.42, 5.91, 5.09], [3.1, 2.92, 5.22], [7.18, 2.64, 8.77]], "O": [[3.85, 0.12, 9.34], [8.14, 6.49, 1.04], [10.26, 7.58, 2.05], [7.44, 8.02, 3.48], [5.96, 5.79, 2.53], [3.87, 10.23, 4.81], [6.61, 7.91, 9.54], [6.35, 0.08, 9.83], [2.59, 3.85, 1.9], [6.63, 5.9, 7.92], [9.04, 10.3, 3.26], [4.33, 7.78, 9.92], [6.13, 5.08, 0.04], [0.12, 4.99, 1.59], [0.69, 3.98, 5.38], [1.38, 9.3, 0.78], [0.56, 7.14, 6.41], [8.24, 7.53, 6.38], [3.94, 5.63, 9.0], [8.46, 1.02, 0.04], [1.59, 4.85, 9.98], [9.7, 7.44, 4.31], [4.5, 2.93, 8.74], [1.91, 1.0, 7.09], [2.0, 3.5, 7.85], [5.39, 9.2, 7.46], [3.01, 8.28, 6.31], [8.22, 9.09, 1.07], [8.63, 5.25, 3.73], [5.55, 1.41, 6.86], [4.07, 5.09, 4.18], [2.8, 5.5, 6.47], [9.98, 2.26, 6.9], [1.46, 5.61, 3.48], [9.84, 5.24, 8.23], [1.13, 1.35, 4.51]], "Si": [[6.7, 5.09, 6.54], [5.21, 6.26, 3.96], [1.83, 5.22, 1.85], [6.25, 10.34, 6.77], [5.77, 2.75, 7.7], [3.33, 8.69, 4.78], [5.16, 1.68, 2.47], [1.4, 3.36, 9.36], [7.56, 0.92, 9.02], [0.49, 8.31, 5.15], [3.06, 6.77, 9.96], [7.04, 5.43, 1.39]]}}, "density": {"method": "The volume that VASP's r²SCAN+rVV10 gave after the learned potential's quench.", "known_error": "It was 4% from the measured density (root mean square) in 45 oxide glasses and dense films.", "g_per_cm3": 3.08}, "thermal_conductivity": {"method": "Calculated by the harmonic theory of Allen and Feldman, in r²SCAN+rVV10 without spin, by our plane-wave PAW DFT code. That relaxed the cell's atoms again at its volume, to 0.003 eV/Å, and found its force constants by perturbation theory, at 500 eV and Γ. They were interpolated to 4×4×4 wavevectors, with the long-ranged forces of the Born charges. A mode's diffusivity sums its couplings to the others by the heat flux, and we gave that sum's delta function a Gaussian's standard deviation of 1.6 meV, which is four spacings of the lower half of the modes. The modes have Bose–Einstein statistics, and the structure is frozen at every temperature. Anharmonicity, the long free paths of sound waves, any electrons' heat and a film's interfaces are left out.", "known_error": "It usually reads low, and it failed its check on films. For about 55 bulk oxide glasses at room temperature, it gave a median 0.8 of the measured value, and 0.65 to 1.1 for eight in ten. About a quarter of those were measured as diffusivities, which we multiplied by our own heat capacities. For 19 oxide and nitride films the median was 0.8 too, but that range was 0.5 to 1.6, and it predicted the changes between one laboratory's films no better than assuming none. In–Zn and In–Ga–Zn oxides read 0.45 to 0.75, and no oxide of Hf or Zr could be checked. Other temperatures are nearly unchecked, and the cold values can be much lower still, as Si₃N₄'s was at 100 K.", "cautions": ["Some of these results are doubtful; see the notes after them."], "at_300_k_w_per_m_k": 1.43, "along_x_y_and_z_at_300_k_w_per_m_k": [1.4, 1.42, 1.46], "by_temperature_w_per_m_k": {"100 K": 0.542, "150 K": 0.865, "200 K": 1.11, "250 K": 1.29, "300 K": 1.43, "400 K": 1.6, "500 K": 1.7, "600 K": 1.77}, "notes_on_the_results": {"cautions": ["In this cell, halving or doubling the Gaussian changes the value at 100 K by 12%."]}}, "dielectric_response": {"method": "Perturbation theory in r²SCAN+rVV10 by our DFT code, on a shifted 2×2×2 mesh, with the ions' part from the harmonic modes at Γ. One soft mode can dominate that part in a cell.", "known_error": "These weren't themselves checked against measurements. In 356 oxide cells both constants were a median 2% above those of a method in VASP, whose static constant erred by about 25% against measured oxides. That one was 1.6 to 1.8 times too high for five of nine films with much La or Zr, and only 0.4 to 0.6 of the four highest measured constants, those of Nb₂O₅, SrTa₂O₆, LaLuO₃ and a bismuth borate.", "electronic_dielectric_constant": 3.31, "static_dielectric_constant": 8.63, "mean_born_charges_e": {"Al": 2.75, "N": -2.28, "O": -1.96, "Si": 3.15}}, "run_times": ["r²SCAN+rVV10 relaxation, perturbation theory with a field and Allen–Feldman sums in our DFT code (102 atoms): 403 s on 16 vCPUs (AMD EPYC)."]}